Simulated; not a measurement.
{"formula": "V6FeRu", "space_group": "Cmmm", "property": "magnetic ground state among collinear orders", "method": {"name": "r²SCAN", "program": "dft", "known_error": "On metals of V to Ni other than oxides and halides in our tests, it told rightly whether a magnet has a net moment or is an antiferromagnet in 82 of 96, made strong magnets' net moments 14% too large on average, and gave moments to 13 of 22 that have no magnetic order. Its competing phases and elements may have used any of our builds. Put on one zero, their energies agreed within 0.13 meV per atom in nine of ten, but about one magnetic run in fifty ended in another state."}, "notes": ["The moments are spins alone, and a site's is that within a sphere whose radius is about 0.4 of its atom's shortest bond.", "A label such as V1 counts that element's sites, in the structure's order.", "The polarisation is averaged over about 0.1 eV.", "Moments that are too large can reverse the polarisation's sign, as they do in iron.", "r²SCAN puts the magnetic metals Cr, Fe and Co too low in energy beside many of their compounds, so one that has been made can seem unstable, most of all where that element is among its competing phases.", "In our tests r²SCAN made most magnetic metals' net moments too large, a few by over half. A weak moment can be several times too large, and even a large one may not be real."], "caution": "Some of these results are doubtful; see the notes after them.", "structure": {"cell": {"a": 5.881, "b": 8.353, "c": 4.17}, "sites": [["V", "4e", 0.25, 0.25, 0], ["V", "4h", 0.2466, 0, 0.5], ["V", "4j", 0, 0.2479, 0.5], ["Fe", "2a", 0, 0, 0], ["Ru", "2b", 0.5, 0, 0]], "relaxed_in": "r²SCAN", "starting_structure": "a calculated one from the Alexandria database"}, "values": {"magnetic_order": "ferrimagnetic", "kind_of_order_is_decided_in_this_method": true, "net_moment_μB_per_formula_unit": 0.28, "magnetisation_T": 0.032, "site_moments_μB": {"V1": -0.4, "V2": -0.43, "V3": 0.34, "Fe": 1.4, "Ru": 0.14}, "spin_polarisation_at_fermi_level_percent": 17, "list_of_orders": [{"order": "parallel spins on Fe with V1 and V2 opposed", "energy_meV_per_magnetic_atom": 0}, {"order": "spins opposed in all of the Fe–Fe pairs at 4.17 Å and none at 5.11 Å (0.9 μB on Fe)", "energy_meV_per_magnetic_atom": 19.8}, {"order": "spins opposed in none of the Fe–Fe pairs at 4.17 Å and all at 5.11 Å (0.8 μB on Fe)", "energy_meV_per_magnetic_atom": 26}, {"order": "no moments", "energy_meV_per_magnetic_atom": 29}]}, "ground_state": {"method": "r²SCAN", "program": "dft", "energy_above_hull_meV_per_atom": 28}, "notes_on_the_results": {"notes": ["By their coarse meshes of k-points, the list's energies can be several meV off.", "This is the lowest state found from 46 collinear starts. The list's distances and energies, per Fe, are from rougher runs with fewer k-points, on the structure relaxed from parallel spins. With the two compared states relaxed and with the full k-points, the best other state whose large spins aren't parallel lies 19.7 meV per Fe higher. The list leaves out further states, from +30 up."]}}